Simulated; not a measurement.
{"formula": "CuGaTeSe", "space_group": "Cc", "property": "point defect", "of": {"defect": "Cu vacancy"}, "method": {"name": "DD-RSH-CAM supercell at one k-point, with the atoms held where r²SCAN+rVV10 left them after a search in PBEsol, and corrected for its size", "program": "VASP 6.6.1, with our DFT code for the band gap and the permittivities, and pydefect 0.10.1 for the correction"}, "notes": ["Charges from +1 to −1 were calculated, in a supercell of 48 atoms whose images lie 10.8 Å apart. There, at one mean-value k-point, away from Γ, VASP relaxed six defect structures with PBEsol, and then, with r²SCAN+rVV10, the best at each charge that the defect held. A relaxation stops, often at its first step in the second functional, once it is predicted to gain under 4 meV more in the first or 8 meV in the second, and that gain is counted. One that runs out of steps may have up to 50 meV left. The size correction (after Kumagai and Oba) uses a static permittivity of 12.4 to 13.5 by axis.", "A shallow level's depth isn't the hybrid's own, since the model takes its mass and permittivity from the study in r²SCAN.", "The remaining notes are on the crystal's structure and ground state.", "r²SCAN+rVV10 puts Cu's and Ag's filled d levels too high, so such a compound's gap is typically 0.6 to 1.1 eV too narrow, and can close."], "caution": "Some of these results are doubtful; see the notes after them.", "values": {"host_band_gap_eV": 1.76, "stable_charges": [0, -1], "transition_levels": [{"charges": "0/-1", "above_valence_band_eV": 0.04, "below_conduction_band_eV": 1.72, "kind": "shallow acceptor"}]}, "structure": {"cell": {"a": 8.189, "b": 8.187, "c": 7.026, "beta": 125.01}, "sites": [["Cu", "4a", 0, 0.138, 0], ["Ga", "4a", 0.0242, 0.3854, 0.4995], ["Te", "4a", 0.1337, 0.1195, 0.7503], ["Se", "4a", 0.1417, 0.3725, 0.2492]], "relaxed_in": "r²SCAN+rVV10", "starting_structure": "a calculated one from the Open Quantum Materials Database"}, "ground_state": {"method": "r²SCAN+rVV10", "program": "our DFT code", "energy_above_hull_meV_per_atom": 14, "magnetic_order": "none"}, "notes_on_the_results": {"notes": ["VASP then ran DD-RSH-CAM on two of the defect's structures and on the perfect cell, with the atoms held. Those are the states that were stable in r²SCAN or might become so, and the hybrid hasn't tested any other charge. The valence-band top is the perfect cell's highest level, moved by r²SCAN's step from its k-point to the true top, and the gap of 1.8 eV is DD-RSH-CAM's by our DFT code. These values leave out spin–orbit coupling, which narrows the ground state's gap by 0.08 eV. DD-RSH-CAM's share of exact exchange falls from 100% at short range to 9% at long range, which is the inverse of the crystal's electronic permittivity, and is half way between at 0.4 Å. In our tests DD-RSH-CAM gives Cu₂O its measured gap, but makes those of CuCl, CuBr and CuI 0.5 to 0.8 eV too wide.", "As the Fermi level rises through the gap, the defect's charge goes from 0 to −1. (0/−1) is shallow: no deeper state of its hole was found, and a hydrogen-like model with a calculated band mass of 0.41 free-electron masses binds it by roughly 0.035 eV. No positive state was found to be stable in the gap.", "Counting from the valence-band top, the study from r²SCAN+rVV10's energies, in HSE06's gap of 1.4 eV, has (0/−1) shallow, about 0.035 eV from the valence-band top by a hydrogen-like model.", "At a charge of −1, its 2 nearest Se (at first 2.40 Å away) move about 0.1 Å inwards, and its 2 nearest Te (at first 2.55 Å away) move about 0.15 Å inwards.", "In DD-RSH-CAM some of the charge is in a band at a charge of 0, so that state is left out.", "These further numbers aren't settled. A state at a charge of 0 isn't counted, since some of the charge is in a band. If it is counted, then by DD-RSH-CAM's own states, at 0 and −1, (0/−1) lies 0.08 eV above the valence-band top. The energy of so spread a hole depends on the cell. At its one k-point, the perfect crystal's highest filled level lies 0.21 eV below the valence-band top, and the hole gains up to 0.17 eV by exchange with itself."], "on_the_method": {"known_error": "This sort of defect wasn't checked systematically, but donors' levels deeper than 0.1 eV were 0.4 eV from measured ones on average, and anion vacancies' 0.2 eV."}}, "run_times": {"this_property": ["Our DFT code, r²SCAN DFPT permittivity and Born charges with their ground state (8 atoms, 200 k-points, further k-points of its own for the field's response): 4.3 min on 16 vCPUs (AMD EPYC).", "Our DFT code, RPA@r²SCAN dielectric matrix at one q-point with its ground state (8 atoms, 4 k-points, 805 empty bands, 150 eV screening cutoff): 19 s on 16 vCPUs (AMD EPYC).", "Our DFT code, DD-RSH-CAM single point (8 atoms, 75 k-points): 70 s on 16 vCPUs (AMD EPYC).", "Our DFT code, DD-RSH-CAM's screened stand-in single point with band energies (8 atoms, 75 k-points, bands at 2 k-points): 97 s on 16 vCPUs (AMD EPYC).", "Our DFT code, r²SCAN single point, 2 runs (8 atoms): 7 s (60 k-points) and 16 s (200 k-points) on 4 vCPUs (AMD EPYC).", "Our DFT code, r²SCAN single point with band energies (8 atoms, 128 k-points, bands at 172 k-points): 19 s on 16 vCPUs (AMD EPYC).", "Our DFT code, r²SCAN single point with band energies (8 atoms, 128 k-points, bands at 5 k-points): 12 s on 4 vCPUs (AMD EPYC).", "Our DFT code, HSE06 single point with band energies (8 atoms, 75 k-points, bands at 2 k-points): 2.0 min on 16 vCPUs (AMD EPYC).", "Our DFT code, r²SCAN single point with band energies (8 atoms, 100 k-points, bands at 4 k-points): 14 s on 4 vCPUs (AMD EPYC).", "Our DFT code, r²SCAN DFPT Γ-point phonons, permittivity and Born charges with their ground state (8 atoms, 200 k-points, further k-points of its own for the field's response): 4.8 min on 16 vCPUs (AMD EPYC).", "pydefect, finite-size charge corrections, 6 runs: 1 to 3 s each on 4 vCPUs, summing to 13 s.", "Its runs, timed or not, include those on the perfect crystal, and the semilocal search for the defect's structures."]}}